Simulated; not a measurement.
{"formula": "FeAsO4", "space_group": "P-1", "property": "lattice thermal conductivity", "of": {"temperature_K": 600}, "method": {"name": "the phonons' Boltzmann equation with three-phonon, four-phonon and isotope scattering but none by spins, and wave-like tunnelling between branches, on forces from r²SCAN+U", "program": "The DFT code, phono3py 4.13 and FourPhonon 1.3, with our own scripts for the force constants", "known_error": "In our test of r²SCAN near 300 K on 44 crystals that are bonded in three dimensions, it lay typically 13% above single crystals' measured values and 50% above polycrystals', and one in ten was off by a factor of 2. None of those was a metal or a magnet, or held hydrogen."}, "notes": ["The crystal is taken as perfectly ordered, and any mixing of its elements on one kind of site, as in a solid solution, would usually lower the conductivity, and greatly if their masses differ widely.", "The conductivity is a mean over directions, for the perfect lattice as it is at 0 K, whether or not that survives to this temperature.", "The force constants were fitted to the forces in 70 randomly displaced supercells, with Born charges found by perturbation theory with PBEsol+U, on the crystal as relaxed in that, with a U of 3.5 eV on Fe.", "The forces are those of the antiferromagnetic state that was calculated, at 0 K. Heat that the spins carry is left out, and so is their scattering of phonons. That scattering would lower the lattice's part, above all where the spins are disordered. In our test at 300 K, MnF₂, MnO and MnTe, and NiO and Fe₂O₃ with a U, came out at 0.7 to 1.4 times their measured conductivities, but Cr₂O₃ at 3.4 times.", "The strongest bonds set the cubic forces' share, which says little of a loosely held atom.", "The carriers' medians are weighted by the heat that each mode carries, and that of the free path needn't be the product of the other two. These medians follow whichever modes still carry the heat, so more scattering can raise them.", "The carriers' speed along a direction is only its part that way, and the figures that name no direction are of the mean.", "Branches are counted from the lowest at each wavevector.", "The phonons' mesh has 729 wavevectors, and a listed mode's share of the heat is that of all its equivalent wavevectors together. The modes nearest Γ also stand for the longer waves that the mesh misses, so their shares, and those of the lowest frequencies, depend on the mesh. The four-phonon rates are sampled at random, so the lifetime and share of a mode that is scattered mostly that way can be far off.", "Tunnelling between branches is in the conductivity, and is left out of the shares of the heat and of the medians.", "An element's sites are numbered in the order in which the structure lists them.", "The heat capacity and the diffusivity too are the vibrations' alone.", "Wavevectors q are in the reciprocal axes of the conventional cell.", "The remaining notes are on the crystal's structure and ground state.", "In our tests on oxides, the gap in r²SCAN with a U missed measured ones by 0.5 eV on average, and was about as often too wide as too narrow.", "r²SCAN+U can choose the wrong magnetic order, or give one to a crystal that really has none."], "structure": {"cell": {"a": 5.308, "b": 5.394, "c": 6.503, "alpha": 72.18, "beta": 86.59, "gamma": 68.7}, "sites": [["Fe", "2i", 0.2066, 0.2616, 0.2009], ["As", "2i", 0.167, 0.1323, 0.725], ["O", "2i", 0.0834, 0.3593, 0.8774], ["O", "2i", 0.1087, 0.9446, 0.293], ["O", "2i", 0.2594, 0.2873, 0.4846], ["O", "2i", 0.4223, 0.844, 0.865]], "relaxed_in": "r²SCAN+U (U = 2.5 eV on Fe)", "starting_structure": "a guess, made by putting other elements into another crystal's structure, and relaxing or resizing it with learned potentials"}, "values": {"conductivity_W_per_m_K": 4.2, "conductivity_by_axis_W_per_m_K": {"a": 3.5, "b": 3.6, "c": 5.4}, "principal_conductivities_W_per_m_K": [2.8, 4.1, 5.7], "isotopically_pure_conductivity_W_per_m_K": 4.2, "conductivity_in_100_nm_grains_W_per_m_K": 3.2, "conductivity_by_axis_within_one_100_nm_grain_W_per_m_K": {"a": 2.7, "b": 2.8, "c": 4.2}, "frequency_below_which_heat_is_carried_in_100_nm_grains_cm-1": {"50%": 69, "90%": 214}, "percent_of_heat_by_the_lowest_three_branches_in_100_nm_grains": 75, "lattice_thermal_diffusivity_mm2_per_s": 1.5, "isochoric_heat_capacity_MJ_per_m3_K": 2.72, "heat_carriers": {"median_free_path_nm": 18, "median_speed_km_per_s": 2.6, "median_lifetime_ps": 6.0, "percent_of_heat_capacity_that_carries_half_the_heat": 1.2}, "heat_carriers_along_the_best_direction": {"median_speed_km_per_s": 2.2, "median_lifetime_ps": 6.2, "percent_of_heat_capacity_that_carries_half_the_heat": 0.76}, "heat_carriers_along_the_worst_direction": {"median_speed_km_per_s": 1.7, "median_lifetime_ps": 5.6, "percent_of_heat_capacity_that_carries_half_the_heat": 0.98}, "frequency_below_which_heat_is_carried_cm-1": {"50%": 56, "90%": 176}, "percent_of_heat_by_frequency_cm-1": {"0 to 50": 43, "50 to 100": 36, "100 to 150": 9, "150 to 200": 4, "200 to 250": 2, "250 to 300": 2, "over 300": 4}, "percent_of_heat_by_branch": {"1": 30, "2": 28, "3": 23, "4": 3, "5": 3, "6": 1, "7 to 36": 13}, "modes_that_carry_the_most_heat": [{"branch": 3, "at": "q = (0, 1/9, 0)", "equivalent_wavevectors": 2, "frequency_cm-1": 37, "speed_km_per_s": 5.3, "lifetime_ps": 17, "percent_of_heat": 1.6}, {"branch": 3, "at": "q = (0, 1/9, 1/9)", "equivalent_wavevectors": 2, "frequency_cm-1": 52, "speed_km_per_s": 6.1, "lifetime_ps": 13, "percent_of_heat": 1.6}, {"branch": 2, "at": "q = (0, 1/9, 0)", "equivalent_wavevectors": 2, "frequency_cm-1": 26, "speed_km_per_s": 3.4, "lifetime_ps": 40, "percent_of_heat": 1.6}, {"branch": 2, "at": "q = (1/9, 0, 0)", "equivalent_wavevectors": 2, "frequency_cm-1": 22, "speed_km_per_s": 3.0, "lifetime_ps": 48, "percent_of_heat": 1.6}, {"branch": 2, "at": "q = (0, 0, 1/9)", "equivalent_wavevectors": 2, "frequency_cm-1": 18, "speed_km_per_s": 3.0, "lifetime_ps": 61, "percent_of_heat": 1.6}, {"branch": 1, "at": "q = (1/9, 0, 0)", "equivalent_wavevectors": 2, "frequency_cm-1": 18, "speed_km_per_s": 2.4, "lifetime_ps": 76, "percent_of_heat": 1.5}, {"branch": 2, "at": "q = (1/9, 1/9, 0)", "equivalent_wavevectors": 2, "frequency_cm-1": 21, "speed_km_per_s": 2.5, "lifetime_ps": 60, "percent_of_heat": 1.4}, {"branch": 1, "at": "q = (0, 0, 1/9)", "equivalent_wavevectors": 2, "frequency_cm-1": 13, "speed_km_per_s": 2.4, "lifetime_ps": 85, "percent_of_heat": 1.3}], "heat_capacity_weighted_anharmonic_linewidth_percent_of_frequency": 3.9, "cubic_forces_at_classical_thermal_displacements_percent_of_harmonic": 23, "four_phonon_percent_of_heat_carrying_phonons_scattering": 18, "tunnelling_percent_of_conductivity": 11}, "ground_state": {"method": "r²SCAN+U", "program": "dft", "energy_above_hull_meV_per_atom": 0, "magnetic_order": "antiferromagnetic"}, "notes_on_the_results": {"notes": ["The direction of the lowest principal value lies 34° from b.", "The conductivity would be 22% higher without four-phonon scattering, and 1% lower in the relaxation-time approximation.", "Our own correction for the longest sound waves, which phono3py's mesh samples poorly, gives 11% of the conductivity.", "The grains' walls are taken to scatter every phonon. The conductivity in grains includes 0.45 W/(m K) of tunnelling, which was calculated again with the walls' scattering added to the modes' widths. The values by axis within one grain include tunnelling.", "Tunnelling isn't calculated again for the mean values without four-phonon scattering and with one isotope of each element, but is held at 0.45 W/(m K).", "By the fitted force constants, the lowest optical mode at Γ is 96 cm⁻¹, with 41% of its kinetic energy on As, 35% on O (14% on O1) and 25% on Fe; and the lowest mode of the waves that double the cell, at q = (0, 1/2, 0), is 34 cm⁻¹, with 41% of its kinetic energy on As, 33% on O (11% on O4) and 25% on Fe. Under 40 cm⁻¹ the fit can be off by tens of cm⁻¹, and can hide a weak instability. A mode can be low because its atoms are heavy, so these shares needn't show which atom is held most loosely.", "A separate calculation of its harmonic spectrum, by frozen waves, found no imaginary mode at its own wavevectors."]}, "run_times": {"this_property": ["Drawing of randomly displaced supercells: 2 s on 4 vCPUs (AMD EPYC).", "r²SCAN+U single point, 74 runs (spin-polarised): from 16 s (72 atoms, 4 k-points) to 2.6 min (120 atoms, 2×2×2 k-mesh) on 16 vCPUs, summing to 61 min.", "PBEsol+U single point, 2 runs (24 atoms, spin-polarised): 10 s (36 k-points) and 22 s (120 k-points) on 16 vCPUs (Intel Xeon).", "PBEsol+U relaxation (24 atoms, 36 k-points, spin-polarised, 6 steps): 13 s on 16 vCPUs (Intel Xeon).", "PBEsol+U single point with band energies, 3 runs (24 atoms, 120 k-points, spin-polarised): from 28 s (bands at 15 k-points) to 2.5 min (bands at 139 k-points) on 16 vCPUs (Intel Xeon), summing to 3.5 min.", "PBEsol+U DFPT permittivity and Born charges with their ground state (24 atoms, 48 k-points, further k-points of its own for the field's response, spin-polarised): 1.8 min on 16 vCPUs (Intel Xeon).", "phono3py and FourPhonon, phonon Boltzmann transport with three-phonon scattering and randomly sampled four-phonon processes, after a fit of force constants to given forces (12 atoms, 729 three-phonon q-points): 9.7 min on 16 vCPUs (AMD EPYC).", "Together these used 20 vCPU-hours."]}}